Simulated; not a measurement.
{"formula": "Rb3Sb", "space_group": "P6_3/mmc", "property": "point defect", "of": {"defect": "Sn on Sb's site"}, "method": {"name": "HSE06 supercell at one k-point, with the atoms held where r²SCAN+rVV10 left them after a search in PBEsol, and corrected for its size", "program": "VASP 6.6.1, with our DFT code for the band gap and the permittivities, and pydefect 0.10.1 for the correction"}, "notes": ["Charges from +3 to −1 were calculated, in a supercell of 48 atoms whose images lie 10.9 Å apart. There, at one mean-value k-point, away from Γ, VASP relaxed 15 defect structures with PBEsol, and then, with r²SCAN+rVV10, the best at each charge that the defect held. A relaxation stops, often at its first step in the second functional, once it is predicted to gain under 4 meV more in the first or 8 meV in the second, and that gain is counted. One that runs out of steps may have up to 50 meV left. The size correction (after Kumagai and Oba) uses a static permittivity of 9.8 to 15.9 by axis.", "Each charge's spin was chosen at a k-point that splits degenerate levels, and in PBEsol unless another came close there, so a higher one may be the true one. Only the nearest neighbours are listed, so longer bonds may be left out."], "caution": "Some of these results are doubtful; see the notes after them.", "structure": {"cell": {"a": 6.306, "c": 11.124}, "sites": [["Rb", "2b", 0, 0, 0.25], ["Rb", "4f", "1/3", "2/3", 0.5837], ["Sb", "2c", "1/3", "2/3", 0.25]], "relaxed_in": "r²SCAN+rVV10", "starting_structure": "a calculated one from the Materials Project"}, "values": {"host_band_gap_eV": 0.65, "stable_charges": [1, 0], "transition_levels": [{"charges": "+1/0", "above_valence_band_eV": 0.23, "below_conduction_band_eV": 0.42}]}, "ground_state": {"method": "r²SCAN+rVV10", "program": "our DFT code", "energy_above_hull_meV_per_atom": 0, "magnetic_order": "none"}, "notes_on_the_results": {"notes": ["VASP then ran HSE06 on three of the defect's structures and on the perfect cell, with the atoms held. Those are the states that were stable in r²SCAN or might become so, and the hybrid hasn't tested any other charge. The valence-band top is the perfect cell's highest level, moved by r²SCAN's step from its k-point to the true top, and the gap of 0.6 eV is HSE06's by our DFT code. These values leave out spin–orbit coupling, which narrows the ground state's gap by 0.03 eV.", "As the Fermi level rises through the gap, the defect's charge goes from +1 to 0. (+1/0) lies 0.23 eV above the valence-band top and 0.42 eV below the conduction-band bottom. No negative state was found to be stable in the gap (though the crossing (0/−1) lies only 0.35 eV inside the conduction band).", "Counting from the valence-band top, the study from r²SCAN+rVV10's energies, in the same gap, has (+1/0) at 0.26 eV.", "At a charge of 0, with one unpaired electron and 61% of the atoms' spin on one Sn, it has 11 Rb at 3.63 to 4.15 Å, where Sb had 11 Rb at 3.64 to 4.08 Å. At a charge of +1, with two unpaired electrons and 62% of the atoms' spin on one Sn, it has 11 Rb at 3.64 to 4.19 Å, where Sb had 11 Rb at 3.64 to 4.08 Å.", "At a charge of +3 and +1 at least one starting structure didn't settle, or rearranged the whole cell, and is left out.", "Another form of this crystal is 3 meV per atom lower, so this one may be unstable to a distortion that this supercell can't hold.", "The remaining notes are on the crystal's structure and ground state.", "In r²SCAN+rVV10, a gap as narrow as this crystal's is often half the real one, or less."], "on_the_method": {"known_error": "Only two deep acceptors' levels were checked, which were 0.06 and 0.13 eV deeper than measured."}}, "run_times": {"this_property": ["Our DFT code, r²SCAN single point, 2 runs (8 atoms): 7 s (32 k-points) and 16 s (144 k-points) on 4 vCPUs (AMD EPYC).", "Our DFT code, r²SCAN single point with band energies, 2 runs (8 atoms, 75 k-points): 15 s (bands at 39 k-points) and 23 s (bands at 56 k-points) on 4 vCPUs (AMD EPYC).", "Our DFT code, HSE06 single point with band energies (8 atoms, 75 k-points, bands at 3 k-points): 1.8 min on 16 vCPUs (AMD EPYC).", "Our DFT code, r²SCAN single point with band energies (8 atoms, 75 k-points, bands at 4 k-points): 8 s on 4 vCPUs (AMD EPYC).", "Our DFT code, r²SCAN DFPT Γ-point phonons, permittivity and Born charges with their ground state (8 atoms, 144 k-points, further k-points of its own for the field's response): 70 s on 16 vCPUs (AMD EPYC).", "Our DFT code, r²SCAN DFPT Γ-point phonons with their ground state (8 atoms, 600 k-points): 84 s on 16 vCPUs (AMD EPYC).", "pydefect, finite-size charge corrections, 18 runs: 2 to 3 s each on 4 vCPUs, summing to 39 s.", "Its runs, timed or not, include those on the perfect crystal, and the semilocal search for the defect's structures."]}}